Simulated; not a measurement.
{"formula": "Ta3SeI7", "space_group": "P6_3mc", "property": "refractive index and optical absorption", "method": {"name": "r²SCAN+rVV10 by independent particles, moved to HSE06's gap, without excitons, local fields, phonons or spin–orbit coupling", "program": "dft", "known_error": "In our tests on 54 crystals with direct gaps over 1.2 eV, it missed the refractive index measured below the gap by 3% on average, while Abbe numbers were about a quarter too high, and absorption near the edge was often only half the measured."}, "notes": ["Local fields would lower the index and the absorption most for light polarised perpendicular to its layers. In our tests on four layered semiconductors, that index less the one within the layers was 0.2 to 0.6 too high, so a large birefringence may be half the real one, and a small one many times too small or of the wrong sign. If p, d or f levels of I form a band edge, spin–orbit coupling mixes them, which can brighten a weak or forbidden transition, though not one that parity forbids.", "The onsets share the error of HSE06's gap. We have no test on such crystals, and in our tests on other compounds of early transition metals HSE06 was usually wider than the measured gap, mostly an edge of absorption, by 0.4 to 1.0 eV."], "caution": "Some of these results are doubtful; see the notes after them.", "values": {"refractive_index_at_long_wavelengths": 2.85, "electronic_permittivity": 8.14, "refractive_index_at_589_nm": 2.82, "refractive_index_at_589_nm_by_polarisation": {"across c": 3.0, "along c": 2.48}, "birefringence_at_long_wavelengths": 0.302, "birefringence_at_589_nm": 0.523, "abbe_number": null, "onset_of_direct_absorption_at_1_per_μm_eV": 1.35, "onset_above_band_gap_eV": 0.09, "onset_of_direct_absorption_at_10_per_μm_eV": 1.62, "direct_absorption_at_589_nm_per_μm": 8.3, "efficiency_of_an_ideal_solar_cell_0.5_μm_thick_by_direct_absorption_percent": 30.7}, "structure": {"cell": {"a": 7.578, "c": 13.689}, "sites": [["Ta", "6c", 0.1292, 0.8708, 0], ["Se", "2a", 0, 0, 0.1374], ["I", "2b", "1/3", "2/3", 0.8946], ["I", "6c", 0.169, 0.831, 0.3646], ["I", "6c", 0.4975, 0.5025, 0.613]], "relaxed_in": "r²SCAN+rVV10", "starting_structure": "a calculated one from the Materials Project"}, "ground_state": {"method": "r²SCAN+rVV10", "program": "dft", "energy_above_hull_meV_per_atom": 0, "magnetic_order": "none"}, "notes_on_the_results": {"notes": ["Every transition is moved up by 0.51 eV, which makes the least direct gap 1.26 eV, as in HSE06. That is also its band gap, to within 0.02 eV.", "The transition across r²SCAN+rVV10's least direct gap, at Γ, is weak: its Kane energy 2|p|²/m is 0.06 eV, as a mean over polarisations (0.08 across c and 0.00 along c). That is summed over the 2 transitions within about 0.03 eV of the lowest. The first transition at that point whose mean Kane energy is 1 eV or more lies 1.86 eV higher.", "The polarisations' onsets lie close together: their spread, from where one reaches 1 per μm to where all do, is 0.07 eV.", "Up to 8 eV, the mean ε₂, smoothed by 0.1 eV, has 6 peaks, of which the lowest in energy and the most prominent are 3.5 at 1.6 eV, 6.3 at 3.2 eV, 8.3 at 3.8 eV and 8.5 at 6.6 eV.", "Light of 589 nm lies above the direct gap, so the index there is the real part of a complex one, which we haven't tested and which can change fast with the wavelength. The mean index rises by 0.1907 from 656 to 486 nm, for an Abbe number of 9.5, which doesn't count, since the crystal absorbs at or near those wavelengths.", "Sunlight (AM1.5G) offers 37.5 mA/cm² above the band gap of 1.25 eV, of which a film 500 nm thick on a mirror, with no reflection at its front, absorbs 34.9. With only the radiative loss of a perfect absorber with that gap, a film's efficiency would be 30.7%.", "Spin–orbit coupling, which is left out, narrows the least direct gap by 0.05 eV, and may move the onsets by as much.", "The remaining notes are on the crystal's structure and ground state.", "At its size, the gap in r²SCAN+rVV10 is typically 20 to 40% too narrow, by our tests, and can be under half the real one."]}, "run_times": {"this_property": ["HSE06 single point with band energies (22 atoms, 32 k-points, bands at 3 k-points): 73 s on 32 vCPUs (AMD EPYC).", "r²SCAN+rVV10 single point with independent-particle optics (22 atoms, 75 k-points, 323 bands, k·p interpolation between the k-points): 76 s on 16 vCPUs (AMD EPYC).", "r²SCAN+rVV10 single point with independent-particle optics (22 atoms, 75 k-points, 1 k-point for the optics, 65 empty bands): 29 s on 16 vCPUs (AMD EPYC).", "Together these used 67 vCPU-minutes."]}}